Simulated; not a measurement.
{"formula": "CaLaAg2", "space_group": "P4/mmm", "property": "optical response and colour of a metal", "method": {"name": "r²SCAN", "program": "dft", "known_error": "In our tests on 21 metals, its reflectance near 633 nm missed the measured one by 4 percentage points in the median, but by 19 to 28 in copper, TiN and AuAl₂, and in an earlier test by 38 in VN."}, "notes": ["The spectrum is that of independent particles, without local fields or spin–orbit coupling. The free electrons' damping isn't calculated, but taken as 0.1 eV. The transitions between bands are smeared by 0.1 eV, and their lifetimes, which would smooth peaks and dips, are left out.", "A reflectance is a flat surface's at normal incidence, and the colour is that of its mirror reflection in daylight. They and ε are means over polarisations. The film is free-standing and has that mean ε, and the sunlight is AM1.5G. The sphere is far smaller than the wavelength, and a value for a range is a mean over photon energy.", "r²SCAN puts the filled d bands of Ag too high, so any transitions from them begin too low, in a true metal by some tenths of an eV. r²SCAN misplaces the f levels of La, so the transitions from or to them are unreliable.", "The lowest plasmon is taken as the first energy at which ε₁ rises through zero with an ε₂ under 2, or under 5 if that zero is sharp. The strongest peak of energy loss can lie far higher. Over 8 eV ε₁ often grazes zero, so the plasmon can be many eV wide, and another zero could have counted. Its energy hasn't been tested against measurement."], "structure": {"cell": {"a": 3.731, "c": 7.599}, "sites": [["Ca", "1a", 0, 0, 0], ["La", "1b", 0, 0, 0.5], ["Ag", "2h", 0.5, 0.5, 0.246]], "relaxed_in": "r²SCAN", "starting_structure": "a calculated one from the Open Quantum Materials Database"}, "values": {"unscreened_plasma_energy_of_free_electrons_eV": 4.53, "least_unscreened_plasma_energy_over_polarisations_eV": 3.94, "polarisation_of_plasmon_and_onset": "across c", "lowest_plasmon_eV": 10.3, "interband_onset_eV": null, "reflectance_percent": {"450 nm": 43, "550 nm": 50, "633 nm": 57, "650 nm": 59}, "permittivity_at_633_nm": {"ε1": -5.7, "ε2": 8.9}, "interband_ε2": {"0.5 eV": 48, "0.75 eV": 43, "1 eV": 28, "1.25 eV": 19, "1.5 eV": 13, "2 eV": 8.6, "3 eV": 7.1, "5 eV": 4.8}, "plasmonic_quality_−ε1/ε2_at_633_nm": 0.64, "colour_CIELAB": {"L*": 77, "a*": 3, "b*": 8, "C*": 8}, "sunlight_absorbed_by_an_opaque_piece_percent": 38, "daylight_through_a_10_nm_film_percent": 45, "width_of_hyperbolic_range_eV": 0.0, "absorption_of_a_small_sphere_in_water_um2_per_um3": {"400 to 700 nm": 32, "700 to 1350 nm": 6.5}, "mean_interband_ε2_from_800_to_2500_nm": 29}, "ground_state": {"method": "r²SCAN", "program": "dft", "energy_above_hull_meV_per_atom": 26, "magnetic_order": "none"}, "notes_on_the_results": {"notes": ["The free electrons' plasma energy is 4.53 eV (4.8 across c and 3.9 along c). The plasmon is given for light polarised across c, where the crystal conducts best. That polarisation's ε₁ first rises through zero at 3.80 eV, but with an ε₂ of 3.8 that is too damped to count as a plasmon. With such a loss a zero counts only if its width is under a fifth of its energy, and this one's width is 1.42 eV. The lowest zero that is sharp, or has little loss, is the plasmon at 10.30 eV.", "Up to 8 eV, the mean ε₂ of the transitions between bands has a local peak of 6.1 at 4.6 eV. For light polarised across c, the ε₂ of the transitions between bands is already over 1 at 0.3 eV, the lowest energy that is looked at, so no onset is given. A clear window, in which it stays under 1 just above the plasmon, is looked for only where the plasmon lies under 5 eV.", "Between 0.5 and 5 eV, a small sphere of it in water absorbs with its most prominent peak at 3.44 eV, where its cross-section for each volume is 65 μm² per μm³ and ε is −1.9 + 4.2i for the polarisation that absorbs most. By 5 eV that cross-section has risen further, to 81. The sphere's plasmon needs ε₁ near −3.5 and a small ε₂.", "From 4.76 eV to 5.67 eV, ε₁ is negative for one polarisation and positive for another, and that is the widest of several such stretches. But to count as hyperbolic it has to be larger in size than ε₂ in both, and no such range is 0.05 eV wide. Within that stretch it comes nearest at 5.30 eV, where ε is −0.66 + 4.0i across c and 0.69 + 4.3i along c.", "The remaining notes are on the crystal's structure and ground state.", "The crystal lies 26 meV per atom above another structure of this formula, one from the Materials Project in space group Fm-3m."]}, "run_times": {"this_property": ["r²SCAN single point with independent-particle optics (4 atoms, 512 k-points, 78 bands, k·p interpolation between the k-points): 39 s on 4 vCPUs (Intel Xeon)."]}}